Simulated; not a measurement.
{"formula": "BaNi2S3", "space_group": "P4_12_12", "property": "band gap", "method": {"name": "HSE06, without phonons or spin–orbit coupling, but for the values that name the coupling", "program": "dft", "known_error": "In our tests on eight compounds of Cr, Fe, Co or Ni without moments, HSE06's gap was always wider than the measured one, by 0.5 to 2.3 eV, about as much as it lay above plain r²SCAN's."}, "notes": ["HSE06's band edges were sought on its k-mesh, at points where the ground state's bands lie at or near their edges, and where its own levels pointed to a narrower gap. So a place that symmetry doesn't fix is usually taken from those bands, and is only rough.", "Coordinates of k are in the reciprocal axes of the conventional cell."], "structure": {"cell": {"a": 6.503, "c": 11.927}, "sites": [["Ba", "4a", 0.1742, 0.1742, 0], ["Ni", "8b", 0.0096, 0.2522, 0.3749], ["S", "4a", 0.7407, 0.7407, 0], ["S", "8b", 0.1697, 0.2586, 0.7396]], "relaxed_in": "r²SCAN", "starting_structure": "a guess, made by putting other elements into another crystal's structure, and relaxing or resizing it with learned potentials"}, "values": {"band_gap_eV": 2.12, "gap_type": "indirect", "valence_top_at": "Γ", "conduction_bottom_at": "near k = (0.31, 0.31, 0)", "least_direct_gap_eV": 2.41, "least_direct_gap_at": "near k = (0.25, 0.25, 0)", "band_gap_with_spin_orbit_eV": 2.12}, "ground_state": {"method": "r²SCAN", "program": "dft", "energy_above_hull_meV_per_atom": 36, "band_gap_eV": 0.52, "magnetic_order": "none"}, "notes_on_the_results": {"notes": ["Spin–orbit coupling doesn't change the gap in r²SCAN on this structure, and so is taken not to change HSE06's."]}, "run_times": {"this_property": ["HSE06 single point with band energies (24 atoms, 32 k-points, bands at 1 k-point): 33 s on 32 vCPUs (AMD EPYC).", "r²SCAN+SOC single point with band energies (24 atoms, 36 k-points, with a search for the band edges over many further k-points): 98 s on 16 vCPUs (AMD EPYC).", "Together these used 44 vCPU-minutes.", "Of these, the runs added for a study of the band edges with spin–orbit coupling (methods run: r²SCAN+SOC) used 26 vCPU-minutes.", "A calculation may also rest on runs that weren't added for it."]}}